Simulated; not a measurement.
{"material": "amorphous La₃₁Al₃₀Zr₃₀Nb₉ oxide", "family": "amorphous high-κ oxides", "design": {"base": "Al", "second": "La", "second_percent": 31, "third": "Zr", "third_percent": 30, "fourth": "Nb", "fourth_percent": 9, "nitrogen": 0}, "nominal_atomic_percent": {"Al": 10.95, "La": 11.31, "Nb": 3.28, "O": 63.5, "Zr": 10.95}, "method": "One cell of this glass, which learned potentials quenched from the melt and DFT then relaxed. One cell's values scatter about the glass's. Springs kept the hot anions from pairing. So fast a quench leaves more disorder than a real glass has, and the composition may really crystallise or unmix. VASP then calculated the cells in r²SCAN+rVV10 at one k-point, without spin. A cell counts as relaxed if no force is over 0.15 eV/Å. A learned potential proposes how the ions follow a strain or a field, and directions in which it slides are pinned. That can leave one cell's modulus a fifth too high. The moduli are Voigt's averages, an upper bound. Neighbours are counted within 1.32 times the cation's usual distance to its three nearest anions, and their means are over the cations. The mean bond length averages each kind of bond's median. The formation energy is from the elements' crystals and molecules, whose runs had their own cutoff and k-meshes, with no correction. The electrons' responses are plain r²SCAN's. The spectrum is of independent electrons on a finer mesh, with the empty bands raised by HSE06's shift. Tauc's line is fitted where α is 30,000 to 200,000 per cm, and no gap is given where it ends well below the cells' lowest transitions. The index is at 633 nm, from ε∞ in a finite field, with that spectrum's dispersion.", "check_against_measurements": {"summary": "Against measurements on dense films and bulk glasses of oxides and oxynitrides, this method's mean error, and its root-mean-square error in a change, were: density 1% low and 5% (45 cases); Young's modulus 18% low and 21% (29 cases); index 1% high and 3% (34 cases); dielectric constant κ 3% low and 37% (76 cases); Tauc gap 13% low and 23% (31 cases, and 1 with no value). Over amorphous materials of all sorts, they were 1% high and 2% for 50 bond lengths, and 1% high and 13% for 53 coordination numbers. No formation energy or thermal conductivity was compared.", "properties": {"density": {"bar": "met", "least_change_taken_as_resolved": "12%"}, "Young's modulus": {"bar": "missed, with an error in a change of 21% (23% among films), against a bar of 11% and 64% for predicting no change", "least_change_taken_as_resolved": "26%"}, "refractive index": {"bar": "missed, with an error in a change of 4.1% among films, against a bar of 3.5% and 19% for predicting no change", "least_change_taken_as_resolved": "7%"}, "dielectric constant κ": {"bar": "missed, with an error in a change of 37% (45% among films), against a bar of 15% and 90% for predicting no change", "least_change_taken_as_resolved": "57%"}, "Tauc gap": {"bar": "missed, with an error in a change of 23%, against a bar of 9% and 39% for predicting no change", "least_change_taken_as_resolved": "26%"}, "mean bond length": {"bar": "missed, with an error in a change of 2.7% among films, against a bar of 2% and 22% for predicting no change", "least_change_taken_as_resolved": "4%"}, "mean coordination number": {"bar": "missed, with an error in a change of 13% (15% among films), against a bar of 10% and 69% for predicting no change", "least_change_taken_as_resolved": "17%"}}}, "known_limit": "In the comparison with measurements, five of nine films with much La or Zr had a calculated κ of 1.6 to 1.8 times the measured one, though two of LaLuO₃ had a third too little. So a rise in κ that comes from adding either may not be real.", "atoms_in_the_cell": {"Al": 11, "La": 11, "Nb": 4, "O": 65, "Zr": 11}, "density_g_per_cm3": 4.902, "youngs_modulus_gpa": 97.987, "mean_coordination": 5.838, "mean_bond_length_angstrom": 2.151, "formation_energy_ev_per_atom": -3.473, "static_dielectric_constant": 19.922, "refractive_index": 1.985, "tauc_gap_ev": 4.848, "bulk_modulus_gpa": 83.275, "shear_modulus_gpa": 37.575, "electronic_dielectric_constant": 3.817, "hse06_gap_between_levels_at_gamma_ev": 4.632, "failures": [], "structure_from_the_learned_potential": {"cubic_cell_side_angstrom": 11.281, "positions_angstrom": {"Al": [[4.657, 10.63, 1.353], [4.056, 10.504, 7.114], [10.41, 9.462, 6.438], [0.834, 10.71, 8.023], [7.383, 6.256, 3.523], [10.305, 5.348, 3.46], [2.002, 9.408, 4.838], [6.613, 1.414, 2.831], [4.988, 4.234, 4.386], [1.211, 7.045, 3.507], [3.957, 7.579, 5.32]], "La": [[10.174, 5.717, 0.245], [8.499, 2.881, 5.621], [10.092, 9.123, 2.872], [6.093, 4.494, 1.145], [1.799, 4.05, 2.062], [2.276, 2.009, 7.848], [9.683, 1.841, 2.293], [9.955, 9.905, 10.287], [1.974, 4.704, 5.774], [2.966, 5.325, 10.022], [3.902, 1.363, 4.375]], "Nb": [[0.028, 1.88, 10.607], [7.439, 8.406, 0.729], [10.77, 4.947, 8.183], [7.595, 10.706, 7.1]], "O": [[5.602, 2.729, 3.345], [3.2, 0.702, 1.491], [9.248, 10.805, 6.264], [4.632, 6.678, 8.916], [1.236, 5.217, 0.311], [9.549, 1.104, 11.054], [6.498, 10.296, 5.515], [8.007, 1.399, 3.848], [6.861, 7.895, 10.326], [0.438, 0.276, 9.614], [7.154, 6.092, 7.609], [10.93, 9.405, 8.121], [4.335, 1.755, 9.164], [7.961, 4.55, 11.149], [10.236, 5.932, 6.664], [4.166, 5.695, 5.353], [0.589, 1.848, 1.138], [5.145, 7.549, 6.634], [8.755, 5.416, 4.338], [0.646, 10.021, 5.765], [2.193, 11.125, 4.03], [0.324, 0.847, 7.095], [5.524, 11.227, 2.894], [1.294, 8.89, 3.22], [7.881, 10.223, 0.247], [1.967, 2.396, 10.214], [7.112, 2.273, 9.434], [0.686, 5.262, 4.021], [10.253, 4.196, 2.146], [3.589, 9.485, 5.702], [9.388, 5.834, 9.331], [9.344, 8.086, 0.486], [2.566, 10.716, 8.024], [2.129, 7.482, 5.077], [3.338, 3.731, 3.9], [3.181, 9.504, 1.301], [2.482, 6.458, 2.458], [7.287, 1.868, 1.262], [7.23, 7.539, 4.686], [7.871, 9.338, 2.709], [0.093, 10.033, 0.891], [5.335, 0.328, 0.01], [1.975, 2.16, 5.443], [4.37, 0.971, 6.662], [9.852, 8.268, 5.328], [0.556, 3.642, 7.352], [10.482, 2.401, 4.58], [7.191, 1.298, 6.891], [8.975, 3.696, 7.755], [3.991, 3.551, 0.479], [0.909, 5.9, 8.875], [4.562, 6.294, 0.556], [6.015, 5.24, 3.395], [7.925, 8.631, 7.383], [3.368, 4.342, 7.728], [5.635, 9.032, 1.477], [10.714, 3.518, 10.002], [5.704, 3.65, 6.032], [5.81, 4.195, 8.717], [11.047, 0.063, 3.217], [7.989, 10.933, 8.968], [7.483, 6.722, 1.833], [5.508, 9.962, 8.014], [10.777, 6.912, 2.735], [4.657, 8.021, 3.717]], "Zr": [[7.356, 0.815, 10.752], [5.07, 5.479, 7.238], [0.458, 0.9, 5.091], [6.289, 9.324, 3.837], [6.09, 8.062, 8.393], [3.932, 7.636, 1.803], [1.533, 10.727, 2.019], [5.691, 2.32, 7.823], [7.8, 4.469, 9.156], [3.719, 1.767, 11.057], [8.539, 7.011, 6.22]]}}, "structure_relaxed_by_dft": {"cubic_cell_side_angstrom": 11.283, "positions_angstrom": {"Al": [[4.652, 10.631, 1.359], [4.072, 10.51, 7.109], [10.41, 9.471, 6.439], [0.843, 10.702, 8.034], [7.383, 6.263, 3.524], [10.304, 5.339, 3.468], [2.001, 9.417, 4.838], [6.602, 1.417, 2.822], [4.993, 4.231, 4.383], [1.205, 7.052, 3.515], [3.961, 7.583, 5.315]], "La": [[10.159, 5.728, 0.261], [8.498, 2.858, 5.633], [10.091, 9.122, 2.86], [6.086, 4.482, 1.158], [1.804, 4.069, 2.057], [2.273, 2.005, 7.853], [9.684, 1.834, 2.302], [9.956, 9.907, 10.289], [1.984, 4.709, 5.768], [2.979, 5.317, 10.013], [3.904, 1.35, 4.384]], "Nb": [[0.029, 1.866, 10.618], [7.436, 8.417, 0.735], [10.784, 4.937, 8.178], [7.591, 10.703, 7.109]], "O": [[5.584, 2.725, 3.342], [3.21, 0.709, 1.506], [9.248, 10.812, 6.266], [4.636, 6.666, 8.912], [1.234, 5.245, 0.311], [9.55, 1.102, 11.061], [6.507, 10.316, 5.509], [7.992, 1.408, 3.846], [6.862, 7.913, 10.327], [0.451, 0.266, 9.624], [7.156, 6.103, 7.606], [10.924, 9.41, 8.124], [4.348, 1.744, 9.176], [7.948, 4.566, 11.156], [10.245, 5.917, 6.654], [4.173, 5.699, 5.346], [0.6, 1.819, 1.152], [5.126, 7.561, 6.642], [8.754, 5.419, 4.346], [0.646, 10.024, 5.772], [2.171, 11.133, 4.024], [0.32, 0.84, 7.108], [5.521, 11.231, 2.892], [1.284, 8.892, 3.228], [7.882, 10.235, 0.253], [1.97, 2.398, 10.218], [7.117, 2.285, 9.434], [0.681, 5.272, 4.028], [10.249, 4.188, 2.147], [3.606, 9.513, 5.674], [9.406, 5.823, 9.333], [9.343, 8.092, 0.476], [2.576, 10.705, 8.018], [2.136, 7.498, 5.083], [3.336, 3.734, 3.899], [3.176, 9.516, 1.316], [2.481, 6.463, 2.471], [7.281, 1.883, 1.261], [7.23, 7.544, 4.688], [7.865, 9.356, 2.71], [0.089, 10.044, 0.893], [5.338, 0.314, 0.012], [1.971, 2.16, 5.44], [4.37, 0.977, 6.667], [9.851, 8.271, 5.333], [0.556, 3.63, 7.334], [10.482, 2.404, 4.576], [7.176, 1.294, 6.905], [8.978, 3.689, 7.751], [3.99, 3.55, 0.465], [0.942, 5.883, 8.832], [4.558, 6.286, 0.567], [6.022, 5.238, 3.397], [7.926, 8.633, 7.381], [3.396, 4.297, 7.714], [5.631, 9.035, 1.475], [10.725, 3.5, 9.99], [5.728, 3.663, 6.017], [5.813, 4.207, 8.72], [11.019, 0.049, 3.23], [7.994, 10.945, 8.975], [7.498, 6.735, 1.842], [5.532, 9.973, 8.0], [10.775, 6.903, 2.732], [4.664, 8.012, 3.715]], "Zr": [[7.353, 0.817, 10.754], [5.079, 5.486, 7.232], [0.45, 0.899, 5.103], [6.282, 9.331, 3.846], [6.101, 8.059, 8.396], [3.929, 7.639, 1.808], [1.527, 10.755, 2.018], [5.681, 2.339, 7.828], [7.806, 4.464, 9.161], [3.714, 1.755, 11.06], [8.547, 7.001, 6.209]]}}, "run_times": ["melt and quench on the learned potential PET-MAD-S 1.6 (with VASP's single points, to correct its pressure), 6 runs (101 to 102 atoms): 6,535 to 9,087 s each on 4 vCPUs (AMD EPYC).", "r²SCAN+rVV10 relaxation in VASP, 6 runs (101 to 102 atoms): 554 to 1,739 s each on 16 vCPUs (AMD EPYC, Intel Xeon).", "r²SCAN response to a field in VASP, 4 runs (101 to 102 atoms): 1,739 to 3,474 s each on 16 vCPUs (AMD EPYC, Intel Xeon).", "r²SCAN+rVV10 force constants in VASP, 4 runs (101 to 102 atoms): 651 to 920 s each on 16 vCPUs (AMD EPYC, Intel Xeon).", "r²SCAN+rVV10 elastic constants in VASP, 6 runs (101 to 102 atoms): 1,141 to 1,805 s each on 16 vCPUs (AMD EPYC, Intel Xeon).", "HSE06 levels in VASP, 4 runs (101 to 102 atoms): 187 to 568 s each on 16 vCPUs (AMD EPYC, Intel Xeon).", "r²SCAN optical spectrum in VASP, 4 runs (101 to 102 atoms): 1,106 to 2,032 s each on 16 vCPUs (AMD EPYC)."]}